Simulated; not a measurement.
{"material": "amorphous Si₅₆B₃₀Zr₉Al₅ oxynitride with 16% N", "family": "silicate glasses and oxynitrides", "design": {"base": "Si", "second": "Zr", "second_percent": 9, "third": "B", "third_percent": 30, "fourth": "Al", "fourth_percent": 5, "nitrogen": 16}, "nominal_atomic_percent": {"Al": 1.86, "B": 11.15, "N": 10.05, "O": 52.77, "Si": 20.82, "Zr": 3.35}, "method": "One cell of this glass, which learned potentials quenched from the melt and DFT then relaxed. One cell's values scatter about the glass's. Springs kept the hot anions from pairing. So fast a quench leaves more disorder than a real glass has, and the composition may really crystallise or unmix. VASP then calculated the cells in r²SCAN+rVV10 at one k-point, without spin. A cell counts as relaxed if no force is over 0.15 eV/Å. A learned potential proposes how the ions follow a strain or a field, and directions in which it slides are pinned. That can leave one cell's modulus a fifth too high. The moduli are Voigt's averages, an upper bound. Neighbours are counted within 1.32 times the cation's usual distance to its three nearest anions, and their means are over the cations. The mean bond length averages each kind of bond's median. The formation energy is from the elements' crystals and molecules, whose runs had their own cutoff and k-meshes, with no correction. The electrons' responses are plain r²SCAN's. The spectrum is of independent electrons on a finer mesh, with the empty bands raised by HSE06's shift. Tauc's line is fitted where α is 30,000 to 200,000 per cm, and no gap is given where it ends well below the cells' lowest transitions. The index is at 633 nm, from ε∞ in a finite field, with that spectrum's dispersion.", "check_against_measurements": {"summary": "Against measurements on dense films and bulk glasses of oxides and oxynitrides, this method's mean error, and its root-mean-square error in a change, were: density 1% low and 5% (45 cases); Young's modulus 18% low and 21% (29 cases); index 1% high and 3% (34 cases); dielectric constant κ 3% low and 37% (76 cases); Tauc gap 13% low and 23% (31 cases, and 1 with no value). Over amorphous materials of all sorts, they were 1% high and 2% for 50 bond lengths, and 1% high and 13% for 53 coordination numbers. No formation energy or thermal conductivity was compared.", "properties": {"density": {"bar": "met", "least_change_taken_as_resolved": "12%"}, "Young's modulus": {"bar": "missed, with an error in a change of 21% (23% among films), against a bar of 11% and 64% for predicting no change", "least_change_taken_as_resolved": "26%"}, "refractive index": {"bar": "missed, with an error in a change of 4.1% among films, against a bar of 3.5% and 19% for predicting no change", "least_change_taken_as_resolved": "7%"}, "dielectric constant κ": {"bar": "missed, with an error in a change of 37% (45% among films), against a bar of 15% and 90% for predicting no change", "least_change_taken_as_resolved": "45%"}, "Tauc gap": {"bar": "missed, with an error in a change of 23%, against a bar of 9% and 39% for predicting no change", "least_change_taken_as_resolved": "26%"}, "mean bond length": {"bar": "missed, with an error in a change of 2.7% among films, against a bar of 2% and 22% for predicting no change", "least_change_taken_as_resolved": "4%"}, "mean coordination number": {"bar": "missed, with an error in a change of 13% (15% among films), against a bar of 10% and 69% for predicting no change", "least_change_taken_as_resolved": "17%"}}}, "caution": "Some of these results are doubtful; see the notes after them.", "atoms_in_the_cell": {"Al": 2, "B": 10, "N": 10, "O": 51, "Si": 20, "Zr": 4}, "density_g_per_cm3": 2.743, "youngs_modulus_gpa": 102.8, "mean_coordination": 3.889, "mean_bond_length_angstrom": 1.662, "formation_energy_ev_per_atom": -2.584, "static_dielectric_constant": 5.768, "refractive_index": 1.666, "tauc_gap_ev": 4.632, "bulk_modulus_gpa": 65.978, "shear_modulus_gpa": 41.441, "electronic_dielectric_constant": 2.721, "hse06_gap_between_levels_at_gamma_ev": 4.411, "failures": [], "structure_from_the_learned_potential": {"cubic_cell_side_angstrom": 10.75, "positions_angstrom": {"Al": [[8.136, 5.666, 7.719], [0.148, 6.206, 5.091]], "B": [[1.574, 0.369, 4.275], [8.859, 7.572, 6.463], [7.822, 2.628, 3.029], [5.639, 2.835, 4.309], [0.396, 3.801, 6.069], [3.086, 8.939, 9.481], [9.873, 7.023, 9.878], [0.138, 2.764, 8.219], [5.484, 9.225, 9.019], [4.503, 7.454, 10.525]], "N": [[0.514, 7.095, 10.229], [0.157, 1.303, 8.409], [9.613, 0.59, 5.83], [4.387, 8.355, 9.391], [1.135, 5.078, 6.292], [4.223, 2.47, 4.218], [0.336, 3.161, 4.832], [6.954, 6.184, 1.358], [8.953, 8.028, 10.241], [6.752, 8.974, 9.558]], "O": [[0.586, 7.756, 4.476], [8.959, 4.167, 0.586], [5.026, 7.879, 0.948], [10.669, 3.053, 2.139], [4.097, 5.357, 5.895], [1.294, 7.389, 7.466], [0.062, 5.397, 3.547], [2.918, 5.225, 8.244], [8.152, 7.633, 7.658], [9.929, 1.646, 0.032], [0.645, 3.731, 9.016], [6.684, 5.753, 6.739], [7.542, 3.994, 2.732], [0.471, 0.924, 3.772], [0.65, 9.828, 6.781], [9.566, 6.026, 8.907], [7.372, 10.324, 4.692], [2.177, 3.807, 2.966], [3.725, 2.073, 1.518], [4.456, 9.948, 3.986], [6.44, 2.058, 3.475], [0.245, 10.011, 10.344], [8.238, 1.908, 1.861], [3.134, 3.741, 10.401], [7.833, 4.187, 8.561], [4.044, 1.435, 9.536], [8.709, 2.322, 4.109], [4.071, 6.133, 10.478], [6.522, 3.708, 0.136], [6.393, 1.989, 8.709], [5.206, 4.296, 8.776], [9.104, 10.015, 8.179], [4.559, 4.463, 2.397], [4.589, 1.435, 6.762], [9.027, 8.645, 5.735], [6.946, 9.586, 1.997], [2.476, 8.805, 10.704], [5.9, 6.31, 4.283], [2.79, 3.132, 6.549], [3.534, 7.567, 3.399], [2.508, 9.549, 8.418], [9.742, 9.647, 3.566], [2.952, 8.728, 5.866], [10.341, 3.208, 7.018], [2.404, 0.847, 5.23], [6.114, 3.786, 5.12], [1.831, 9.793, 3.759], [9.368, 6.322, 6.183], [1.765, 1.402, 10.704], [5.279, 10.297, 8.194], [0.578, 8.544, 1.798]], "Si": [[0.6, 3.921, 3.303], [3.297, 8.863, 4.286], [5.077, 1.13, 8.302], [0.387, 8.85, 3.35], [9.457, 2.706, 1.126], [5.735, 5.332, 5.555], [3.63, 3.189, 2.733], [10.084, 1.796, 4.695], [3.503, 1.958, 5.686], [0.87, 8.617, 0.198], [3.912, 4.833, 9.52], [8.924, 10.028, 4.939], [1.875, 8.832, 7.096], [3.181, 2.144, 10.708], [6.581, 3.521, 9.263], [8.271, 8.815, 8.886], [0.38, 0.86, 10.074], [2.81, 4.747, 6.623], [10.26, 0.102, 7.347], [7.479, 4.579, 1.208]], "Zr": [[5.067, 6.356, 2.515], [6.125, 10.712, 3.291], [7.217, 8.099, 0.7], [0.827, 5.761, 8.611]]}}, "structure_relaxed_by_dft": {"cubic_cell_side_angstrom": 10.737, "positions_angstrom": {"Al": [[8.144, 5.658, 7.692], [0.135, 6.199, 5.078]], "B": [[1.565, 0.382, 4.289], [8.811, 7.574, 6.439], [7.805, 2.645, 3.025], [5.629, 2.859, 4.314], [0.405, 3.804, 6.055], [3.087, 8.929, 9.468], [9.86, 7.002, 9.891], [0.164, 2.735, 8.21], [5.475, 9.191, 8.992], [4.502, 7.445, 10.509]], "N": [[0.505, 7.06, 10.258], [0.181, 1.277, 8.401], [9.592, 0.592, 5.826], [4.377, 8.328, 9.363], [1.13, 5.09, 6.289], [4.219, 2.466, 4.226], [0.323, 3.187, 4.81], [6.923, 6.173, 1.33], [8.943, 8.017, 10.233], [6.737, 8.949, 9.556]], "O": [[0.557, 7.771, 4.514], [8.943, 4.159, 0.554], [5.03, 7.886, 0.942], [10.639, 3.059, 2.125], [4.086, 5.388, 5.884], [1.346, 7.38, 7.528], [0.114, 5.419, 3.515], [2.927, 5.217, 8.241], [8.144, 7.623, 7.66], [9.923, 1.63, 0.028], [0.67, 3.701, 9.015], [6.669, 5.782, 6.742], [7.557, 4.02, 2.724], [0.47, 0.939, 3.77], [0.633, 9.784, 6.768], [9.563, 6.014, 8.884], [7.328, 10.379, 4.648], [2.182, 3.758, 2.926], [3.763, 2.031, 1.515], [4.429, 9.953, 3.986], [6.424, 2.104, 3.456], [0.259, 9.976, 10.343], [8.213, 1.91, 1.85], [3.155, 3.709, 10.388], [7.833, 4.175, 8.526], [4.062, 1.391, 9.537], [8.686, 2.321, 4.104], [4.089, 6.109, 10.469], [6.514, 3.69, 0.119], [6.406, 1.958, 8.693], [5.205, 4.261, 8.743], [9.091, 9.997, 8.172], [4.575, 4.438, 2.404], [4.579, 1.444, 6.767], [8.91, 8.64, 5.691], [6.915, 9.604, 2.002], [2.484, 8.767, 10.699], [5.902, 6.317, 4.259], [2.786, 3.153, 6.547], [3.503, 7.553, 3.4], [2.512, 9.582, 8.421], [9.711, 9.655, 3.555], [2.956, 8.722, 5.875], [10.36, 3.176, 7.004], [2.379, 0.86, 5.257], [6.097, 3.802, 5.139], [1.822, 9.785, 3.775], [9.343, 6.322, 6.163], [1.773, 1.382, 10.707], [5.293, 10.261, 8.156], [0.585, 8.525, 1.823]], "Si": [[0.61, 3.923, 3.274], [3.286, 8.855, 4.291], [5.085, 1.103, 8.286], [0.372, 8.85, 3.368], [9.438, 2.698, 1.107], [5.725, 5.357, 5.55], [3.645, 3.156, 2.726], [10.065, 1.81, 4.693], [3.492, 1.967, 5.693], [0.878, 8.584, 0.221], [3.925, 4.811, 9.508], [8.869, 10.041, 4.92], [1.885, 8.83, 7.111], [3.196, 2.111, 10.699], [6.587, 3.496, 9.232], [8.255, 8.803, 8.883], [0.39, 0.835, 10.067], [2.801, 4.77, 6.613], [10.245, 0.092, 7.334], [7.464, 4.576, 1.188]], "Zr": [[5.045, 6.346, 2.499], [6.068, 0.02, 3.249], [7.224, 8.102, 0.718], [0.831, 5.741, 8.639]]}}, "notes_on_the_results": {"known_limit": "Over the 6 cells of amorphous Si₅₆B₃₀Zr₉Al₅ oxynitride with 16% N, 6 of the 67 B atoms have only two neighbours. The learned potential's fast quench often leaves such atoms, so boron's coordination here, and the properties that depend on it, needn't be a real glass's."}, "run_times": ["melt and quench on the learned potential PET-MAD-S 1.6 (with VASP's single points, to correct its pressure), 6 runs (97 to 102 atoms): 5,911 to 8,468 s each on 4 vCPUs (AMD EPYC).", "r²SCAN+rVV10 relaxation in VASP, 6 runs (97 to 102 atoms): 208 to 788 s each on 16 vCPUs (AMD EPYC, Intel Xeon).", "r²SCAN response to a field in VASP, 4 runs (97 to 102 atoms): 1,027 to 2,473 s each on 16 vCPUs (AMD EPYC, Intel Xeon).", "r²SCAN+rVV10 force constants in VASP, 4 runs (97 to 102 atoms): 345 to 743 s each on 16 vCPUs (AMD EPYC, Intel Xeon).", "r²SCAN+rVV10 elastic constants in VASP, 6 runs (97 to 102 atoms): 593 to 1,204 s each on 16 vCPUs (AMD EPYC, Intel Xeon).", "HSE06 levels in VASP, 4 runs (97 to 102 atoms): 140 to 214 s each on 16 vCPUs (AMD EPYC, Intel Xeon).", "r²SCAN optical spectrum in VASP, 4 runs (97 to 102 atoms): 332 to 822 s each on 16 vCPUs (AMD EPYC, Intel Xeon)."]}